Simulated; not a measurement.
{"formula": "Li2NpO3", "space_group": "Cmmm", "property": "band gap", "method": {"name": "HSE06, without phonons or spin–orbit coupling", "program": "dft", "known_error": "We have no test on such magnets, and in our tests on four magnetic dioxides of actinides HSE06 missed the measured gap by 0.3 eV on average."}, "notes": ["Whether the gap is direct is judged in the zone of the magnetic cell, which is twice as large as the crystal's primitive cell and folds its bands.", "Spin–orbit coupling, which is left out, splits a partly filled f shell, and may change this gap markedly.", "The remaining notes are on the crystal's structure and ground state.", "A partly filled 5f shell has several states in r²SCAN, and a calculation can end in one that is up to 0.1 eV per atom above the lowest, with another gap and another ranking of the magnetic orders.", "The ground state's moments on neptunium are the spins alone, without the orbital moments that spin–orbit coupling brings. The real moments on neptunium, and their order, may be quite different, or they may vanish.", "r²SCAN puts the filled 5f levels of neptunium too high and the empty ones too low, so the real gap may be much wider than r²SCAN's, as it was by 1.5 to 2 eV in our tests of three dioxides.", "r²SCAN can choose the wrong magnetic order, or give one to a crystal that really has none."], "caution": "Some of these results are doubtful; see the notes after them.", "values": {"band_gap_eV": 3.09, "gap_type": "indirect, but nearly direct", "least_direct_gap_eV": 3.1, "band_gap_with_spin_orbit_eV": null}, "structure": {"cell": {"a": 4.478, "b": 9.545, "c": 3.514}, "sites": [["Li", "4i", 0, 0.1568, 0], ["Np", "2c", 0.5, 0, 0.5], ["O", "2d", 0, 0, 0.5], ["O", "4i", 0, 0.355, 0]], "relaxed_in": "r²SCAN", "starting_structure": "a calculated one, made by putting other elements into a structure from the Materials Project or the Crystallography Open Database and relaxing it with the learned potential PET-OMat"}, "ground_state": {"method": "r²SCAN", "program": "dft", "energy_above_hull_meV_per_atom": 47, "band_gap_eV": 1.2, "band_gap_with_spin_orbit_eV": 1.07, "magnetic_order": "antiferromagnetic"}, "notes_on_the_results": {"notes": ["HSE06's state is the lower of two that were found with the d or f orbitals filled differently, by 14 meV per atom.", "HSE06 with spin–orbit coupling isn't set up here for magnets. The change that the coupling makes in r²SCAN would leave a gap of 2.96 eV, but what it does to this partly filled shell there needn't hold in HSE06.", "The remaining notes are on the crystal's structure and ground state.", "In its magnetic order, a distortion strains the crystal by up to 0.7% and shifts atoms by up to 0.05 Å, which is averaged out in the structure that is given."]}, "run_times": {"this_property": ["HSE06 single point with band energies, 2 runs (12 atoms, 50 k-points, bands at 10 k-points, spin-polarised): 3.5 to 6.2 min each on 16 vCPUs (Intel Xeon).", "PBEsol+U single point, 2 runs (12 atoms, 18 k-points, spin-polarised): 7 to 14 s each on 4 vCPUs (Intel Xeon).", "PBEsol+U search for the lowest filling of the orbitals (12 atoms, 18 k-points, spin-polarised, light settings): 93 s on 4 vCPUs (Intel Xeon).", "Together these used 2.7 vCPU-hours."]}}